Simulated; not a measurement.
{"formula": "BaNi2Si2", "space_group": "P4/nmm", "property": "plasma frequency and Fermi velocity", "method": {"name": "r²SCAN", "program": "The DFT code and BoltzTraP2 26.3.1", "known_error": "In our tests on 28 metals, its plasma frequencies missed the measured ones by 13% in the median and were mostly too high, most of all in the magnets Fe and FeSn, at 1.7 and 2.6 times the measured."}, "notes": ["BoltzTraP2 interpolated the bands from 693 irreducible k-points. The sums over the Fermi surface are at 300 K, without spin–orbit coupling. The plasma frequency is Drude's, unscreened. All electrons are taken to have one mean free path λ, which isn't calculated. Correlations that make electrons heavier are left out."], "caution": "The crystal's structure or ground state is in some doubt; see the notes after the results.", "values": {"plasma_frequency_eV": 4.6, "rms_fermi_velocity_1e5_m_per_s": 5.76, "resistivity_times_mean_free_path_1e-16_ohm_m2": 13.9, "lowest_plasma_frequency_eV": 2.11, "highest_plasma_frequency_eV": 5.43, "resistivity_times_mean_free_path_along_best_axis_1e-16_ohm_m2": 10.0, "resistivity_times_mean_free_path_along_worst_axis_1e-16_ohm_m2": 63.0}, "structure": {"origin_choice": 2, "cell": {"a": 4.059, "c": 11.651}, "sites": [["Ba", "2c", 0.25, 0.25, 0.2522], ["Ni", "2a", 0.75, 0.25, 0], ["Ni", "2c", 0.25, 0.25, 0.5889], ["Si", "2b", 0.75, 0.25, 0.5], ["Si", "2c", 0.25, 0.25, 0.9132]], "relaxed_in": "r²SCAN", "starting_structure": "a guess, made by putting other elements into a known structure and scaling its cell"}, "ground_state": {"method": "r²SCAN", "program": "dft", "energy_above_hull_meV_per_atom": 144, "magnetic_order": "none"}, "notes_on_the_results": {"notes": ["The plasma frequency is 5.43 eV in the ab plane and 2.11 along c, with a root mean square of 4.60. On their own k-mesh, these sums have 0.47 states per eV and atom at the Fermi level.", "The resistivity times λ is 10.0 × 10⁻¹⁶ Ω m² in the ab plane and 63.0 along c, with a harmonic mean of 13.9.", "The remaining notes are on the crystal's structure and ground state.", "The crystal's relaxation moved far from the starting structure.", "The crystal lies 144 meV per atom above another structure of this formula, a measured one (COD 7221340) in space group Cmcm."]}, "run_times": {"this_property": ["r²SCAN single point with band energies (10 atoms, 256 k-points, bands at 50 k-points): 26 s on 4 vCPUs (Intel Xeon).", "r²SCAN single point with band energies, 6 runs (10 atoms, 256 k-points): from 6 s (bands at 115 k-points) to 20 s (bands at 320 k-points) on 16 vCPUs, summing to 75 s.", "BoltzTraP2, band interpolation and Boltzmann transport, 4 runs (10 atoms, 8 bands): from 6 s (270 irreducible k-points) to 7 s (693 irreducible k-points) on 4 vCPUs (AMD EPYC), summing to 27 s.", "Together these used 24 vCPU-minutes."]}}